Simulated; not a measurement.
{"formula": "VW2Mo", "space_group": "Immm", "property": "orbital make-up of the electronic states", "method": {"name": "r²SCAN, with Löwdin's projections of the states", "program": "our DFT code", "known_error": "In our tests on 61 crystals, our DFT code and VASP agreed within 0.05 eV on a centre and 1 point on a share nine times in ten, but another choice of orbitals often changes a share by 10 to 60% of itself, and typically moves a centre by 0.1 eV, or by 0.3 for an early metal's d and 0.7 for a metal's p."}, "notes": ["Our DFT code projects the states on free atoms' orbitals, made orthogonal by Löwdin's method, and our own script averages over energy, so counts and shares are approximate.", "A shell's centre is the mean energy of the middle 80% of its filled states, over all its element's atoms, and its marks are the means around their 10% and 90% points. Its count includes its share of the bonds, so a formally empty shell has one too.", "Energies are from the Fermi level, and states are counted down to −17 eV. A shell may have gaps between its marks, so its centre is a mean and needn't be a level. Weight in a distant band can pull a mark far out, and the centre too.", "Densities of states are of both spins, and are converged to about 5%, except beside narrow peaks and in dips. Those at the Fermi level are averaged over about 0.1 eV, so beside a steep edge they take in its tail.", "The rest of the states lies in shells that aren't named, such as most elements' outer s, or in no orbital, as between the atoms. Most metals' empty p shells aren't projected on, so their neighbours' counts and shares take in part of that weight.", "These states are calculated without spin–orbit coupling, which would split W 5d."], "values": {"filled_shells": {"V 3d": {"electrons_per_atom": 3.8, "centre_eV": -1.82, "lower_mark_eV": -4.0, "upper_mark_eV": -0.5}, "W 5d": {"electrons_per_atom": 5.0, "centre_eV": -2.77, "lower_mark_eV": -4.7, "upper_mark_eV": -1.0}, "Mo 4d": {"electrons_per_atom": 5.3, "centre_eV": -2.57, "lower_mark_eV": -4.6, "upper_mark_eV": -0.9}}, "states_at_the_fermi_level_per_eV_per_atom": 0.43, "mean_states_per_eV_per_atom_in_ranges_from_the_fermi_level": {"−1.5 to 0 eV": 0.99, "−0.3 to 0 eV": 0.45, "0 to 0.3 eV": 0.42, "0 to 1.5 eV": 0.64}, "shares_at_the_fermi_level_percent": {"W 5d": 31, "V 3d": 30, "Mo 4d": 17, "the rest": 21}, "states_at_the_fermi_level_per_eV_per_atom_of_its_element": {"V 3d": 0.52, "W 5d": 0.27, "Mo 4d": 0.29}}, "structure": {"cell": {"a": 3.119, "b": 4.413, "c": 8.812}, "sites": [["V", "2a", 0, 0, 0], ["W", "4j", 0.5, 0, 0.2499], ["Mo", "2c", 0.5, 0.5, 0]], "relaxed_in": "r²SCAN", "starting_structure": "a calculated one from the Alexandria database"}, "ground_state": {"method": "r²SCAN", "program": "our DFT code", "energy_above_hull_meV_per_atom": 7, "magnetic_order": "none"}, "notes_on_the_results": {"notes": ["Within 1.5 eV of the Fermi level the density of states, per eV and atom and averaged over about 0.1 eV, is highest (1.60) at −1.40 eV. Within 1.5 eV of the Fermi level it is lowest (0.41) at −0.05 eV."]}, "run_times": {"this_property": ["Our DFT code, r²SCAN single point with density of states (4 atoms, 12×12×12 k-mesh, 22×22×22 k-mesh for the density of states): 21 s on 16 vCPUs (AMD EPYC)."]}}